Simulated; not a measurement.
{"material": "amorphous In₂O₃ on InP", "family": "amorphous insulators on silicon, germanium and other cubic channels", "design": {"channel": "InP", "host": "In", "guest": null, "share": 0.1, "nitrogen": 0}, "what": "one periodic stack of amorphous In₂O₃ and InP(001), with two interfaces", "formula": "In112O108P40", "method": "A stack is periodic, with two abrupt interfaces on InP(001), and has no native oxide, interlayer, hydrogen or fixed charge. Both of the channel's faces end in In. The insulator has just enough extra anions to take the electrons of the faces' cut bonds. The insulator was melted and quenched between the faces by the learned potential PET-MAD, with every mass set to 25 u, under restraints that keep the channel whole, its back bonds free of anions, the anions apart and the film unpolarised. Then r²SCAN relaxed it for up to about eight steps at one k-point, with the channel's inner planes held, and lined up the two sides by the potentials at their atoms. The insulator's edges are medians over 6 cells of the glass alone, which PET-MAD quenched and r²SCAN relaxed. They are from PBE0 with 1/ε∞ of exact exchange, in one snapshot of PET-MAD's zero-point and 300 K vibrations. The channel's edges are HSE06's at r²SCAN's lattice, with the valence edge raised as spin–orbit coupling raises r²SCAN's. The code is our DFT code, but for the channel's lattice and spin–orbit shift and the glass's ε∞, which are VASP's.", "check_against_measurements": {"summary": "This method failed its check, against internal photoemission from one group on 12 channels and photoemission from seven groups on silicon. Between channels, a change in the insulator's conduction edge over the channel's valence edge was 0.68 eV off (root mean square), where 0.5 was allowed and predicting no change gives 0.70. A change of insulator was 0.69 eV off for electrons, against 0.64, and 0.87 for holes, against 0.92. Without silica, both were about twice as far off as predicting no change. Against internal photoemission, the conduction edges of insulators other than silica lay 0.5 eV too low on silicon, on average, and 0.5 eV too high on germanium. Barriers for holes were 0.7 eV too high on average, and Al₂O₃'s and HfO₂'s on silicon 0.9 to 2.3 eV too high. Nine of the alloy channels weren't compared, SiGe among them. The channel's gap, which the barrier for electrons subtracts, is unchecked, as are the density, the permittivity and the bonds.", "properties": {}}, "caveats": ["The potential feels no long-range field, and it sets where the ions near the interface end up, and so the interface's dipole. Melting eight pairs again in r²SCAN moved their mean barriers by up to 0.7 eV, and the standard errors leave that out.", "A stack has a gap if r²SCAN gives it over 0.3 eV at its one k-point. The others are averaged in, and the mean is unsound if they are the majority.", "By our own rule, a cell is partly crystallised if its cations' strongest Bragg peak is over half a perfect crystal's. Glassy ones have 0.15 to 0.4 of it, and some lie between.", "The hybrid's gaps of these glasses can miss those of real films by about 2 eV either way. Silica's is 9.9 eV against a measured 8.9 (Afanas'ev and Stesmans, 2000)."], "this_stack": {"electron_barrier_ev": null, "hole_barrier_ev": null, "r2scan_gap_at_one_k_point_ev": 0.056}, "mean_of_all_stacks": {"electron_barrier_ev": null, "hole_barrier_ev": null, "percent_with_a_gap": 40.0}, "partly_crystallised": false, "strongest_bragg_peak_of_the_cations": 0.305, "mean_atom_of_the_channel_faces": {"bonds_to_insulator_anions": 2.875, "bonds_to_insulator_cations": 0.125, "bonds_along_the_face": 0.0, "share_with_under_four_bonds": 0.0}, "largest_force_left_ev_angstrom": 0.058, "quench_ps": 13.8, "structure_from_learned_potential": {"lattice_angstrom": [[11.81, 0.0, 0.0], [0.0, 11.81, 0.0], [0.0, 0.0, 33.511]], "sites_fractional": [["In", 0.0081, 0.0203, 0.4467], ["In", 0.2628, 0.259, 0.4365], ["In", 0.0483, 0.5276, 0.4528], ["In", 0.2661, 0.7633, 0.4357], ["In", 0.5111, 0.0094, 0.4414], ["In", 0.7634, 0.2204, 0.4481], ["In", 0.5308, 0.4975, 0.4452], ["In", 0.7385, 0.7528, 0.447], ["P", 0.1352, 0.3916, 0.3982], ["P", 0.3833, 0.1271, 0.3954], ["P", 0.1255, 0.8866, 0.3964], ["P", 0.3907, 0.6221, 0.3982], ["P", 0.638, 0.3646, 0.3995], ["P", 0.8859, 0.1279, 0.3944], ["P", 0.6252, 0.8753, 0.3965], ["P", 0.882, 0.6266, 0.4034], ["In", 0.0079, 0.2609, 0.3536], ["In", 0.2519, 0.0029, 0.3524], ["In", 0.9986, 0.752, 0.3557], ["In", 0.2595, 0.5086, 0.3525], ["In", 0.5066, 0.2568, 0.3527], ["In", 0.7535, 0.0011, 0.3535], ["In", 0.5027, 0.7517, 0.3524], ["In", 0.7572, 0.5047, 0.3563], ["P", 0.125, 0.125, 0.3084], ["P", 0.375, 0.375, 0.3084], ["P", 0.125, 0.625, 0.3084], ["P", 0.375, 0.875, 0.3084], ["P", 0.625, 0.125, 0.3084], ["P", 0.875, 0.375, 0.3084], ["P", 0.625, 0.625, 0.3084], ["P", 0.875, 0.875, 0.3084], ["In", 0.0, 0.0, 0.2643], ["In", 0.25, 0.25, 0.2643], ["In", 0.0, 0.5, 0.2643], ["In", 0.25, 0.75, 0.2643], ["In", 0.5, 0.0, 0.2643], ["In", 0.75, 0.25, 0.2643], ["In", 0.5, 0.5, 0.2643], ["In", 0.75, 0.75, 0.2643], ["P", 0.125, 0.375, 0.2203], ["P", 0.375, 0.125, 0.2203], ["P", 0.125, 0.875, 0.2203], ["P", 0.375, 0.625, 0.2203], ["P", 0.625, 0.375, 0.2203], ["P", 0.875, 0.125, 0.2203], ["P", 0.625, 0.875, 0.2203], ["P", 0.875, 0.625, 0.2203], ["In", 0.0, 0.25, 0.1762], ["In", 0.25, 0.0, 0.1762], ["In", 0.0, 0.75, 0.1762], ["In", 0.25, 0.5, 0.1762], ["In", 0.5, 0.25, 0.1762], ["In", 0.75, 0.0, 0.1762], ["In", 0.5, 0.75, 0.1762], ["In", 0.75, 0.5, 0.1762], ["P", 0.125, 0.125, 0.1322], ["P", 0.375, 0.375, 0.1322], ["P", 0.125, 0.625, 0.1322], ["P", 0.375, 0.875, 0.1322], ["P", 0.625, 0.125, 0.1322], ["P", 0.875, 0.375, 0.1322], ["P", 0.625, 0.625, 0.1322], ["P", 0.875, 0.875, 0.1322], ["In", 0.9989, 0.0004, 0.0882], ["In", 0.2531, 0.2427, 0.0861], ["In", 0.0019, 0.4972, 0.0855], ["In", 0.2576, 0.743, 0.0869], ["In", 0.4999, 0.9976, 0.084], ["In", 0.7571, 0.2438, 0.0898], ["In", 0.4981, 0.5038, 0.0877], ["In", 0.7568, 0.7456, 0.0853], ["P", 0.1197, 0.3578, 0.0419], ["P", 0.3693, 0.116, 0.0379], ["P", 0.123, 0.8691, 0.0474], ["P", 0.3903, 0.6349, 0.0398], ["P", 0.6254, 0.366, 0.0507], ["P", 0.8736, 0.1201, 0.0437], ["P", 0.6361, 0.8753, 0.0389], ["P", 0.8844, 0.626, 0.0398], ["In", 0.9873, 0.2276, 0.9898], ["In", 0.2317, 0.9784, 0.994], ["In", 0.0205, 0.7681, 0.9896], ["In", 0.273, 0.4769, 0.0096], ["In", 0.5144, 0.2446, 0.9995], ["In", 0.7501, 0.007, 0.9898], ["In", 0.554, 0.7456, 0.9854], ["In", 0.7479, 0.4847, 0.0045], ["O", 0.997, 0.3131, 0.8032], ["O", 0.1578, 0.3528, 0.7217], ["In", 0.32, 0.0091, 0.6018], ["O", 0.898, 0.8879, 0.9639], ["O", 0.9523, 0.6531, 0.947], ["O", 0.2774, 0.4358, 0.8453], ["In", 0.7686, 0.846, 0.5833], ["O", 0.6808, 0.5822, 0.4742], ["In", 0.9741, 0.6637, 0.6496], ["O", 0.4288, 0.9103, 0.711], ["O", 0.0042, 0.0482, 0.619], ["In", 0.4726, 0.5056, 0.6857], ["In", 0.2905, 0.0095, 0.7356], ["O", 0.6704, 0.965, 0.7164], ["O", 0.8384, 0.5497, 0.6519], ["In", 0.2306, 0.5072, 0.6295], ["In", 0.5792, 0.6342, 0.5275], ["O", 0.0959, 0.0779, 0.9647], ["O", 0.9021, 0.2898, 0.6572], ["O", 0.7575, 0.1913, 0.8117], ["O", 0.5318, 0.1126, 0.7792], ["O", 0.6326, 0.338, 0.9603], ["In", 0.9966, 0.2798, 0.8675], ["O", 0.2795, 0.1993, 0.7897], ["In", 0.7675, 0.2706, 0.9296], ["In", 0.5234, 0.0452, 0.6832], ["In", 0.3196, 0.7584, 0.6957], ["In", 0.0514, 0.6874, 0.7439], ["In", 0.7733, 0.597, 0.7082], ["In", 0.6518, 0.3059, 0.8434], ["O", 0.3309, 0.9058, 0.5498], ["In", 0.4996, 0.89, 0.5249], ["In", 0.0238, 0.7869, 0.8516], ["O", 0.6278, 0.1658, 0.6597], ["O", 0.4534, 0.6183, 0.808], ["O", 0.624, 0.7915, 0.4958], ["In", 0.729, 0.3033, 0.6771], ["In", 0.5768, 0.808, 0.7278], ["In", 0.7738, 0.0532, 0.8556], ["O", 0.0639, 0.5594, 0.6109], ["In", 0.4192, 0.2157, 0.5267], ["In", 0.4359, 0.2573, 0.7631], ["In", 0.5134, 0.0779, 0.9118], ["O", 0.0947, 0.5343, 0.7738], ["O", 0.2452, 0.696, 0.7523], ["O", 0.7818, 0.164, 0.5733], ["In", 0.8382, 0.3444, 0.7742], ["O", 0.4824, 0.3302, 0.8221], ["O", 0.7948, 0.9581, 0.7969], ["O", 0.6277, 0.5854, 0.9721], ["O", 0.9449, 0.6134, 0.5054], ["O", 0.4082, 0.4284, 0.7436], ["O", 0.1728, 0.835, 0.9581], ["O", 0.8712, 0.3873, 0.9696], ["In", 0.2595, 0.0031, 0.5007], ["In", 0.0026, 0.4811, 0.9415], ["O", 0.6528, 0.9644, 0.5506], ["In", 0.7836, 0.9971, 0.5057], ["O", 0.3039, 0.9403, 0.7942], ["In", 0.4753, 0.9826, 0.8198], ["O", 0.3233, 0.0276, 0.9377], ["In", 0.6999, 0.0902, 0.7609], ["O", 0.6734, 0.3626, 0.6218], ["O", 0.078, 0.5789, 0.6924], ["O", 0.0652, 0.0652, 0.7899], ["O", 0.6091, 0.4577, 0.8799], ["O", 0.1366, 0.9182, 0.8765], ["O", 0.7582, 0.2359, 0.7333], ["O", 0.8715, 0.8735, 0.4658], ["O", 0.5552, 0.8518, 0.7892], ["O", 0.5894, 0.0945, 0.9673], ["In", 0.8077, 0.882, 0.6778], ["O", 0.8905, 0.8891, 0.879], ["O", 0.0628, 0.2889, 0.9357], ["In", 0.704, 0.3137, 0.5534], ["In", 0.7673, 0.5366, 0.8583], ["In", 0.5459, 0.7281, 0.6242], ["In", 0.2873, 0.7552, 0.58], ["O", 0.6771, 0.7014, 0.8584], ["O", 0.1853, 0.8958, 0.6166], ["O", 0.659, 0.1795, 0.8881], ["O", 0.4433, 0.7994, 0.9393], ["O", 0.1616, 0.1816, 0.8645], ["In", 0.1248, 0.5279, 0.8324], ["O", 0.3847, 0.3747, 0.6517], ["O", 0.3683, 0.3279, 0.4815], ["O", 0.1707, 0.5178, 0.9589], ["O", 0.8302, 0.4455, 0.5589], ["O", 0.4823, 0.0073, 0.6231], ["In", 0.1984, 0.2508, 0.5881], ["O", 0.4017, 0.093, 0.8617], ["O", 0.3313, 0.2861, 0.9106], ["In", 0.4967, 0.3857, 0.6022], ["O", 0.5471, 0.2275, 0.5688], ["In", 0.0086, 0.7861, 0.4972], ["O", 0.1494, 0.3516, 0.6402], ["In", 0.2519, 0.4447, 0.9117], ["O", 0.1399, 0.4555, 0.5089], ["O", 0.3402, 0.3508, 0.567], ["O", 0.1788, 0.6933, 0.8443], ["O", 0.6687, 0.0754, 0.4659], ["O", 0.2357, 0.1331, 0.6352], ["O", 0.8958, 0.8955, 0.5445], ["O", 0.6101, 0.9625, 0.8674], ["In", 0.207, 0.1685, 0.9266], ["In", 0.8318, 0.7579, 0.9182], ["O", 0.6985, 0.6802, 0.7607], ["O", 0.2678, 0.5779, 0.5723], ["O", 0.6358, 0.4721, 0.7133], ["O", 0.3648, 0.8828, 0.4664], ["O", 0.4062, 0.3875, 0.9813], ["O", 0.9035, 0.7315, 0.7077], ["O", 0.5935, 0.4711, 0.5563], ["In", 0.9559, 0.9528, 0.7641], ["O", 0.2763, 0.1255, 0.5516], ["In", 0.5562, 0.7973, 0.8909], ["In", 0.9249, 0.1983, 0.6055], ["In", 0.2404, 0.5105, 0.7369], ["O", 0.3765, 0.7655, 0.6366], ["O", 0.8488, 0.1273, 0.954], ["In", 0.3143, 0.4711, 0.5197], ["O", 0.0401, 0.2578, 0.5625], ["O", 0.5424, 0.552, 0.6313], ["O", 0.3942, 0.1556, 0.7115], ["In", 0.1139, 0.2266, 0.7657], ["In", 0.2877, 0.8558, 0.9116], ["O", 0.6686, 0.75, 0.675], ["O", 0.4751, 0.7421, 0.5633], ["In", 0.2655, 0.2541, 0.68], ["O", 0.9388, 0.9791, 0.7045], ["O", 0.9258, 0.119, 0.877], ["O", 0.1506, 0.1589, 0.4713], ["O", 0.9988, 0.7996, 0.7891], ["In", 0.6353, 0.087, 0.6009], ["O", 0.9171, 0.8124, 0.6252], ["O", 0.3007, 0.5747, 0.681], ["In", 0.0067, 0.4121, 0.6831], ["O", 0.6909, 0.6904, 0.5828], ["O", 0.0955, 0.9428, 0.4955], ["O", 0.9019, 0.1286, 0.4875], ["O", 0.8798, 0.4518, 0.7268], ["In", 0.0332, 0.899, 0.5846], ["O", 0.4754, 0.6627, 0.7217], ["In", 0.5666, 0.5505, 0.7661], ["O", 0.4412, 0.564, 0.4933], ["In", 0.7289, 0.525, 0.6039], ["In", 0.4506, 0.4971, 0.8506], ["O", 0.4003, 0.5435, 0.9078], ["O", 0.7117, 0.4484, 0.8045], ["O", 0.7109, 0.3317, 0.492], ["O", 0.1047, 0.7541, 0.5535], ["In", 0.3219, 0.7482, 0.808], ["O", 0.1611, 0.1237, 0.714], ["O", 0.3964, 0.8314, 0.8592], ["O", 0.1355, 0.6814, 0.4671], ["In", 0.0709, 0.5745, 0.55], ["In", 0.098, 0.0047, 0.6694], ["In", 0.7148, 0.7974, 0.8083], ["O", 0.8307, 0.3667, 0.8785], ["O", 0.4425, 0.0595, 0.4987], ["In", 0.1883, 0.0303, 0.8324], ["In", 0.8142, 0.483, 0.4978], ["O", 0.6753, 0.808, 0.9385], ["O", 0.9403, 0.3843, 0.4696], ["O", 0.0726, 0.4472, 0.8829], ["In", 0.0245, 0.2591, 0.5011], ["O", 0.9042, 0.6496, 0.8644], ["In", 0.3277, 0.2555, 0.8481], ["In", 0.526, 0.4684, 0.9425], ["O", 0.7246, 0.9515, 0.6293], ["O", 0.188, 0.8859, 0.7055], ["In", 0.972, 0.0058, 0.9232]]}, "structure_after_r2scan": {"lattice_angstrom": [[11.81, 0.0, 0.0], [0.0, 11.81, 0.0], [0.0, 0.0, 33.511]], "sites_fractional": [["In", 0.0013, 0.023, 0.4468], ["In", 0.2561, 0.2583, 0.436], ["In", 0.0366, 0.5273, 0.4514], ["In", 0.2603, 0.7604, 0.4368], ["In", 0.5062, 0.0138, 0.4412], ["In", 0.7587, 0.2238, 0.448], ["In", 0.523, 0.4995, 0.4447], ["In", 0.7301, 0.7524, 0.4477], ["P", 0.1303, 0.3923, 0.3983], ["P", 0.3785, 0.1282, 0.3951], ["P", 0.1223, 0.8861, 0.3973], ["P", 0.3866, 0.6228, 0.3985], ["P", 0.6331, 0.3658, 0.4], ["P", 0.8815, 0.1291, 0.3943], ["P", 0.6204, 0.8756, 0.3972], ["P", 0.8763, 0.6283, 0.4037], ["In", 0.0064, 0.259, 0.3533], ["In", 0.2496, 0.0002, 0.3523], ["In", 0.9973, 0.7509, 0.3557], ["In", 0.2579, 0.5069, 0.3524], ["In", 0.5054, 0.2559, 0.3524], ["In", 0.7513, 0.9991, 0.3536], ["In", 0.5011, 0.7508, 0.3523], ["In", 0.7551, 0.5029, 0.3563], ["P", 0.125, 0.125, 0.3084], ["P", 0.375, 0.375, 0.3084], ["P", 0.125, 0.625, 0.3084], ["P", 0.375, 0.875, 0.3084], ["P", 0.625, 0.125, 0.3084], ["P", 0.875, 0.375, 0.3084], ["P", 0.625, 0.625, 0.3084], ["P", 0.875, 0.875, 0.3084], ["In", 0.0, 0.0, 0.2643], ["In", 0.25, 0.25, 0.2643], ["In", 0.0, 0.5, 0.2643], ["In", 0.25, 0.75, 0.2643], ["In", 0.5, 0.0, 0.2643], ["In", 0.75, 0.25, 0.2643], ["In", 0.5, 0.5, 0.2643], ["In", 0.75, 0.75, 0.2643], ["P", 0.125, 0.375, 0.2203], ["P", 0.375, 0.125, 0.2203], ["P", 0.125, 0.875, 0.2203], ["P", 0.375, 0.625, 0.2203], ["P", 0.625, 0.375, 0.2203], ["P", 0.875, 0.125, 0.2203], ["P", 0.625, 0.875, 0.2203], ["P", 0.875, 0.625, 0.2203], ["In", 0.0, 0.25, 0.1762], ["In", 0.25, 0.0, 0.1762], ["In", 0.0, 0.75, 0.1762], ["In", 0.25, 0.5, 0.1762], ["In", 0.5, 0.25, 0.1762], ["In", 0.75, 0.0, 0.1762], ["In", 0.5, 0.75, 0.1762], ["In", 0.75, 0.5, 0.1762], ["P", 0.125, 0.125, 0.1322], ["P", 0.375, 0.375, 0.1322], ["P", 0.125, 0.625, 0.1322], ["P", 0.375, 0.875, 0.1322], ["P", 0.625, 0.125, 0.1322], ["P", 0.875, 0.375, 0.1322], ["P", 0.625, 0.625, 0.1322], ["P", 0.875, 0.875, 0.1322], ["In", 0.9963, 0.0028, 0.0887], ["In", 0.2502, 0.2444, 0.0865], ["In", 0.0005, 0.4978, 0.0865], ["In", 0.255, 0.7459, 0.0874], ["In", 0.4979, 0.9986, 0.0845], ["In", 0.7528, 0.2477, 0.0897], ["In", 0.4965, 0.5043, 0.0874], ["In", 0.7527, 0.7494, 0.0861], ["P", 0.1108, 0.3553, 0.0421], ["P", 0.3616, 0.1131, 0.0381], ["P", 0.1156, 0.8674, 0.0477], ["P", 0.3847, 0.6355, 0.0395], ["P", 0.6198, 0.3651, 0.0485], ["P", 0.8654, 0.1182, 0.044], ["P", 0.629, 0.8737, 0.0389], ["P", 0.8825, 0.6295, 0.0409], ["In", 0.9761, 0.2236, 0.9903], ["In", 0.2198, 0.9773, 0.9942], ["In", 0.0101, 0.7678, 0.9902], ["In", 0.261, 0.4796, 0.0114], ["In", 0.4993, 0.2427, 0.9997], ["In", 0.7407, 0.0062, 0.9905], ["In", 0.5395, 0.7428, 0.9865], ["In", 0.7438, 0.4943, 0.0074], ["O", 0.978, 0.3107, 0.8038], ["O", 0.1399, 0.3544, 0.7219], ["In", 0.3025, 0.0109, 0.6017], ["O", 0.8863, 0.8865, 0.9639], ["O", 0.9398, 0.6526, 0.9474], ["O", 0.2617, 0.4352, 0.8474], ["In", 0.7524, 0.8443, 0.5815], ["O", 0.6715, 0.5815, 0.4747], ["In", 0.9571, 0.6641, 0.6505], ["O", 0.4103, 0.9123, 0.7112], ["O", 0.986, 0.0476, 0.6193], ["In", 0.4543, 0.5077, 0.6866], ["In", 0.2723, 0.0121, 0.7366], ["O", 0.6528, 0.9652, 0.7165], ["O", 0.8229, 0.5486, 0.653], ["In", 0.2153, 0.5089, 0.6293], ["In", 0.5675, 0.6331, 0.5278], ["O", 0.0826, 0.0761, 0.965], ["O", 0.8888, 0.2876, 0.658], ["O", 0.7386, 0.1906, 0.8117], ["O", 0.5105, 0.1115, 0.7788], ["O", 0.6018, 0.3218, 0.955], ["In", 0.9796, 0.28, 0.8688], ["O", 0.2612, 0.2035, 0.7898], ["In", 0.7521, 0.2701, 0.9313], ["In", 0.5048, 0.0469, 0.6834], ["In", 0.3022, 0.7606, 0.6958], ["In", 0.0325, 0.6859, 0.7453], ["In", 0.7542, 0.5967, 0.709], ["In", 0.6356, 0.3045, 0.8452], ["O", 0.3172, 0.9071, 0.5502], ["In", 0.485, 0.8881, 0.5235], ["In", 0.0013, 0.7853, 0.8523], ["O", 0.6158, 0.1612, 0.6596], ["O", 0.4282, 0.6162, 0.8082], ["O", 0.614, 0.7896, 0.4968], ["In", 0.7156, 0.2984, 0.6773], ["In", 0.5588, 0.8096, 0.7282], ["In", 0.7609, 0.0509, 0.8559], ["O", 0.0504, 0.5654, 0.6111], ["In", 0.4073, 0.2158, 0.5271], ["In", 0.418, 0.2592, 0.7638], ["In", 0.5061, 0.0774, 0.9126], ["O", 0.0781, 0.5338, 0.7754], ["O", 0.2255, 0.6984, 0.7525], ["O", 0.7674, 0.1635, 0.5745], ["In", 0.8188, 0.3434, 0.7753], ["O", 0.4665, 0.3304, 0.8228], ["O", 0.775, 0.9569, 0.7966], ["O", 0.6182, 0.5824, 0.9732], ["O", 0.9329, 0.6147, 0.5064], ["O", 0.3887, 0.4295, 0.7441], ["O", 0.1585, 0.8326, 0.9582], ["O", 0.8524, 0.3897, 0.9693], ["In", 0.2494, 0.0041, 0.5003], ["In", 0.988, 0.4804, 0.9428], ["O", 0.639, 0.9654, 0.5495], ["In", 0.7749, 0.9997, 0.5054], ["O", 0.282, 0.9439, 0.7956], ["In", 0.4554, 0.9833, 0.8212], ["O", 0.3077, 0.0252, 0.9374], ["In", 0.6791, 0.09, 0.7617], ["O", 0.6583, 0.3631, 0.6235], ["O", 0.0601, 0.5786, 0.6936], ["O", 0.0448, 0.0646, 0.788], ["O", 0.5926, 0.4572, 0.8808], ["O", 0.1104, 0.9177, 0.8782], ["O", 0.7392, 0.2354, 0.7338], ["O", 0.8621, 0.8736, 0.4659], ["O", 0.5325, 0.8532, 0.7892], ["O", 0.579, 0.0842, 0.9682], ["In", 0.7888, 0.8808, 0.6772], ["O", 0.8666, 0.8885, 0.8789], ["O", 0.0459, 0.2869, 0.9356], ["In", 0.6899, 0.3125, 0.5536], ["In", 0.7473, 0.536, 0.859], ["In", 0.5311, 0.7282, 0.6241], ["In", 0.2739, 0.756, 0.5797], ["O", 0.6492, 0.6947, 0.8565], ["O", 0.1692, 0.8968, 0.6173], ["O", 0.6499, 0.1734, 0.888], ["O", 0.4269, 0.7959, 0.9401], ["O", 0.1473, 0.1794, 0.8649], ["In", 0.1104, 0.527, 0.8341], ["O", 0.3693, 0.3747, 0.6525], ["O", 0.3572, 0.3276, 0.4821], ["O", 0.1552, 0.5166, 0.9605], ["O", 0.8172, 0.4438, 0.56], ["O", 0.464, 0.0114, 0.6233], ["In", 0.1856, 0.2535, 0.5879], ["O", 0.396, 0.0985, 0.8633], ["O", 0.3152, 0.2855, 0.9116], ["In", 0.4826, 0.3858, 0.6031], ["O", 0.5335, 0.2273, 0.5698], ["In", 0.9994, 0.7863, 0.4964], ["O", 0.1331, 0.3542, 0.6399], ["In", 0.2396, 0.4445, 0.9141], ["O", 0.1273, 0.4516, 0.5097], ["O", 0.328, 0.3525, 0.5675], ["O", 0.1583, 0.6949, 0.8445], ["O", 0.6623, 0.0783, 0.4653], ["O", 0.2188, 0.1354, 0.6351], ["O", 0.8825, 0.8962, 0.5447], ["O", 0.595, 0.9565, 0.8668], ["In", 0.1929, 0.1671, 0.9273], ["In", 0.8171, 0.7572, 0.9206], ["O", 0.6786, 0.6833, 0.7613], ["O", 0.253, 0.5783, 0.5718], ["O", 0.6159, 0.4755, 0.715], ["O", 0.3581, 0.8796, 0.4685], ["O", 0.3904, 0.3892, 0.9823], ["O", 0.8852, 0.7308, 0.7086], ["O", 0.5802, 0.4699, 0.5572], ["In", 0.9342, 0.951, 0.7635], ["O", 0.2631, 0.1276, 0.5516], ["In", 0.5382, 0.7937, 0.8919], ["In", 0.9124, 0.2004, 0.6052], ["In", 0.2224, 0.5124, 0.7375], ["O", 0.3607, 0.7651, 0.6366], ["O", 0.8365, 0.1256, 0.9529], ["In", 0.3024, 0.4704, 0.5191], ["O", 0.0277, 0.2572, 0.5624], ["O", 0.5251, 0.5525, 0.6319], ["O", 0.3768, 0.158, 0.7116], ["In", 0.0955, 0.2279, 0.7659], ["In", 0.272, 0.8548, 0.9124], ["O", 0.6516, 0.7474, 0.6759], ["O", 0.4611, 0.7412, 0.5632], ["In", 0.2477, 0.2559, 0.6802], ["O", 0.9207, 0.9767, 0.7036], ["O", 0.9168, 0.1148, 0.8749], ["O", 0.1425, 0.1584, 0.4709], ["O", 0.9816, 0.8005, 0.7897], ["In", 0.62, 0.0838, 0.6007], ["O", 0.8998, 0.8113, 0.6251], ["O", 0.2823, 0.5761, 0.6812], ["In", 0.9892, 0.4124, 0.6844], ["O", 0.6768, 0.6877, 0.583], ["O", 0.0857, 0.9429, 0.4956], ["O", 0.8937, 0.1308, 0.4883], ["O", 0.8613, 0.4509, 0.7278], ["In", 0.0179, 0.8977, 0.5852], ["O", 0.4553, 0.6658, 0.722], ["In", 0.5472, 0.554, 0.7674], ["O", 0.4307, 0.5626, 0.4936], ["In", 0.7151, 0.5234, 0.6045], ["In", 0.4346, 0.4978, 0.8521], ["O", 0.3865, 0.5447, 0.9093], ["O", 0.6938, 0.4485, 0.8051], ["O", 0.7021, 0.3319, 0.4927], ["O", 0.093, 0.7558, 0.5534], ["In", 0.3014, 0.7499, 0.8085], ["O", 0.1433, 0.1256, 0.7139], ["O", 0.3766, 0.8319, 0.8597], ["O", 0.1263, 0.6792, 0.4675], ["In", 0.0601, 0.5759, 0.5498], ["In", 0.0808, 0.006, 0.6695], ["In", 0.6909, 0.7998, 0.8098], ["O", 0.8118, 0.364, 0.8786], ["O", 0.4318, 0.0612, 0.4983], ["In", 0.158, 0.0277, 0.8329], ["In", 0.8049, 0.4827, 0.4985], ["O", 0.6585, 0.8012, 0.9385], ["O", 0.929, 0.3843, 0.469], ["O", 0.0537, 0.447, 0.8838], ["In", 0.0174, 0.2616, 0.5006], ["O", 0.8809, 0.6512, 0.8658], ["In", 0.3121, 0.2541, 0.849], ["In", 0.5125, 0.4682, 0.9442], ["O", 0.7007, 0.9423, 0.6286], ["O", 0.1718, 0.8886, 0.7053], ["In", 0.9596, 0.0039, 0.9226]]}, "definitions": "The barrier for holes is the channel's valence edge less the insulator's, and that for electrons is the insulator's conduction edge less the channel's. By our own rule, the glass's valence edge passes over one filled level for every 20 anions, which in oxides usually puts it 0.2 to 0.7 eV under the highest, and with nitrogen can put it further. Its conduction edge passes over up to as many empty levels that are spread over fewer than ten atoms.", "notes_on_the_results": {"why_null": "Most of this design's stacks have no gap, so charge can cross their interfaces and pin the line-up. The mean barriers are left null, as are those of each stack with no gap."}, "run_times": ["r²SCAN and HSE06 on the channel's crystal in our DFT code (8 atoms): 28 s on 16 vCPUs (AMD EPYC).", "melt, quench and vibrations of the glass with PET-MAD, 6 runs (115 atoms): 1,498 to 3,510 s each on 4 vCPUs (AMD EPYC, Intel Xeon).", "r²SCAN relaxation of the glass in our DFT code, 6 runs (115 atoms): 99 to 531 s each on 16 vCPUs (AMD EPYC, Intel Xeon).", "levels of the glass in our DFT code, once with HSE06 and twice with dielectric-dependent PBE0, 6 runs (115 atoms): 359 to 813 s each on 16 vCPUs (AMD EPYC, Intel Xeon).", "melt and quench of the insulator on the channel with PET-MAD, 10 runs (260 atoms): 1,040 to 4,468 s each on 16 vCPUs (AMD EPYC, Intel Xeon).", "r²SCAN relaxation of the stack in our DFT code, 10 runs (260 atoms): 276 to 1,397 s each on 16 vCPUs (AMD EPYC, Intel Xeon)."]}